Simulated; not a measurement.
{"formula": "La3AlS6", "space_group": "Cmc2_1", "property": "dielectric response", "method": {"name": "r²SCAN perturbation theory for the field, and r²SCAN+rVV10 finite displacements for the vibrations, at 0 K", "program": "dft", "known_error": "In our tests against measurements, in r²SCAN, electronic permittivities of main-group and closed-shell compounds were typically 4% too high (65 crystals), and static ones under 20 were 4% off (85, mostly measured at room temperature)."}, "notes": ["The indices and the reflectance, at normal incidence, hold well below the gap and above the vibrations, and the polarisability is by Clausius and Mossotti's relation. A single permittivity is a mean over directions, and the single index and the reflectance follow from the mean electronic permittivity. The principal indices are listed lowest first, and the birefringence is their spread.", "Tensors have x along a and y in the plane of a and b, and a Born tensor is that of the atom at its site's listed position, with a row for each direction of the field. An element's sites are numbered in the structure's order.", "The listed frequencies are harmonic, at Γ and transverse, with each degenerate set given once. Stability away from Γ wasn't calculated.", "The static permittivity is for a cell that keeps its shape, so it leaves out any part from a piezoelectric strain.", "The remaining notes are on the crystal's structure and ground state.", "The gap in r²SCAN+rVV10 is typically 20 to 30% too narrow, by our tests."], "structure": {"cell": {"a": 11.137, "b": 13.865, "c": 6.699}, "sites": [["La", "4a", 0, 0.1043, 0], ["La", "8b", 0.1857, 0.3983, 0.07], ["Al", "4a", 0, 0.3037, 0.6166], ["S", "4a", 0, 0.2841, 0.2827], ["S", "4a", 0, 0.4567, 0.744], ["S", "8b", 0.1596, 0.2391, 0.7747], ["S", "8b", 0.1606, 0.0219, 0.2862]], "relaxed_in": "r²SCAN+rVV10", "starting_structure": "a calculated one from the Open Quantum Materials Database"}, "values": {"static_permittivity": 12.8, "electronic_permittivity": 5.54, "ionic_permittivity": 7.24, "refractive_index": 2.35, "principal_refractive_indices": [2.327, 2.361, 2.375], "birefringence": 0.048, "reflectance_below_the_gap": 0.163, "electronic_polarisability_Å3_per_formula_unit": 37.2, "static_permittivity_tensor": [[13.2, 0, 0], [0, 12.3, 0], [0, 0, 12.8]], "electronic_permittivity_tensor": [[5.58, 0, 0], [0, 5.41, 0], [0, 0, 5.64]], "born_charges_e": [{"site": "La1", "mean": 3.91, "tensor": [[3.91, 0, 0], [0, 3.92, -0.39], [0, -0.22, 3.91]]}, {"site": "La2", "mean": 4.07, "tensor": [[4.29, 0.43, 0.21], [0.27, 3.91, -0.03], [0.1, -0.03, 4.0]]}, {"site": "Al", "mean": 2.56, "tensor": [[2.21, 0, 0], [0, 2.33, -0.18], [0, 0.04, 3.13]]}, {"site": "S1", "mean": -2.39, "tensor": [[-2.05, 0, 0], [0, -2.07, 0.03], [0, 0.04, -3.06]]}, {"site": "S2", "mean": -2.33, "tensor": [[-2.35, 0, 0], [0, -2.54, 0.28], [0, 0.37, -2.11]]}, {"site": "S3", "mean": -2.31, "tensor": [[-2.29, 0.31, 0.07], [0.39, -2.55, -0.26], [0.24, -0.26, -2.09]]}, {"site": "S4", "mean": -2.63, "tensor": [[-2.86, -0.08, -0.37], [-0.02, -2.18, -0.15], [-0.25, -0.11, -2.85]]}], "infrared_active_frequencies_cm-1": [68, 69, 79, 81, 87, 96, 108, 117, 125, 126, 130, 145, 151, 155, 164, 169, 177, 178, 185, 190, 190, 198, 202, 204, 204, 210, 215, 219, 225, 237, 241, 251, 261, 279, 285, 303, 320, 342, 343, 398, 411, 418, 438, 448], "permittivity_that_each_adds": [0.02, 0.0, 0.07, 0.03, 0.01, 0.01, 0.0, 0.0, 0.76, 0.09, 0.62, 0.01, 0.81, 0.16, 0.05, 0.25, 0.01, 0.0, 0.0, 0.31, 0.01, 0.45, 0.23, 0.09, 0.03, 0.49, 0.84, 0.56, 0.0, 0.03, 0.39, 0.04, 0.14, 0.02, 0.05, 0.05, 0.0, 0.06, 0.0, 0.18, 0.0, 0.16, 0.18, 0.0], "other_optical_frequencies_cm-1": [65, 79, 98, 101, 138, 162, 179, 202, 212, 220, 244, 308, 432], "highest_polar_longitudinal_frequency_cm-1": 467}, "ground_state": {"method": "r²SCAN+rVV10", "program": "dft", "energy_above_hull_meV_per_atom": 18, "magnetic_order": "none"}, "notes_on_the_results": {"notes": ["Of the 7.24 that the ions add to the mean permittivity, 0.84 comes from the vibration at 215 cm⁻¹ (kinetic energy 84% S and 12% La), 0.81 from that at 151 cm⁻¹ (53% S, 26% La and 21% Al) and 0.76 from that at 125 cm⁻¹ (47% S, 36% La and 17% Al). The polar vibrations' mean frequency, weighted by what each adds and taken over inverse squares, is 173 cm⁻¹. That leaves out those under 81 cm⁻¹, which together add only 0.09.", "The lowest optical vibration's kinetic energy is 78% La and 18% S, and the highest one's 65% Al and 34% S."]}, "run_times": {"this_property": ["r²SCAN+rVV10 finite-difference Γ-point phonons with their ground state (20 atoms, 32 k-points): 3.1 min on 16 vCPUs (AMD EPYC).", "r²SCAN DFPT permittivity and Born charges with their ground state (20 atoms, 32 k-points, further k-points of its own for the field's response): 90 s on 4 vCPUs (Intel Xeon 6975P-C).", "Together these used 56 vCPU-minutes."]}}